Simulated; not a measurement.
{"step": "H2* → 2 H*", "covered_by": "F*, 12 in the cell, or 10.7 a nm²", "face": "Mo(110)", "about": "Part of a network of reactions for the thermal atomic layer deposition of Mo on itself. The slab was cut from the crystal at rev-vdW-DF2's lattice (a = 3.149 Å), and is 6.7 Å thick, with its lowest 50% of atoms held. In rev-vdW-DF2's tests of this slab with Cl, CO and an adatom, a finer k-mesh than the energies' moved an energy of adsorption by up to 0.03 eV (1.5%), a wider cell (where the site was the same) by 0.02 eV (0.8%), and more held layers by 0.02 eV (0.9%), where the percentages are of those energies' mean size. ", "method": "Plane-wave PAW DFT in our DFT code. rev-vdW-DF2 made the structures and vibrations, from starts that learned potentials proposed, and r²SCAN+rVV10, optB88-vdW and RPBE are single points on those structures. optB88-vdW is close kin to rev-vdW-DF2, so their agreement shows little. RPBE has no dispersion, so it binds large fragments too weakly, to the slab and to each other. A star marks what is adsorbed. Energies are electronic, with no zero-point energy unless they say so. PET-MAD ran with D3 dispersion. The slab is Mo64, with its lowest 32 atoms held, in a cell of 1.12 nm² by 22.5 Å, with a dipole correction. Its k-mesh is 2×2 shifted for structures and 3×3 for energies, which are extrapolated from a Gaussian smearing of 0.2 eV. Each energy had a search for lower electronic states. rev-vdW-DF2's also tested for a magnet, and the other methods have spin only where it found one. In a bond or a structure the slab's atoms are marked (s) and the layer's (l), and z is from the slab's highest atom under the layer alone. Atoms count as bonded within 1.22 times the sum of their covalent radii plus 0.1 Å, and hollows of different stacking aren't told apart. Wavenumbers are with the slab held still, so by the reduced mass the stretch of a bond to one of its atoms is too low, by up to about half where that atom is much the lighter. The layer is held still too, so the stretch of a heavy atom's bond to one of its light atoms can be several times too low. The layer's copies are spectators, and whatever the equation names is added to them. Every structure has that same count, which stay whole on the slab but are arranged anew, and its energy is taken against the layer alone, as its own search arranged it, which needn't be the lowest way. What is added can squeeze the spectators into the rest of a small cell, which can cost more than on a wide face at this coverage. Only a metal atom that is added, bare or in a complex, may bond to spectators, and not if one of its ligands is their like. Any other bond to one counts as another species, and so as another step. Whether such a layer would form, or last at a process's temperature, isn't tested here. Each reactant and product is at its lowest found, in a cell of its own with the whole layer. But H2* was sought by landing the free molecule, so a lower form may lie behind a barrier. A path may pass through such a form, and the values still count from the given one.", "the_layer_alone_in_rev-vdW-DF2": {"copies_by_their_bonds": {"F to 3 Mo": 8, "F to 2 Mo": 4}}, "search": "The learned potential PET-MAD began 18 scans and 40 guesses with the bonds half made, tried tops in 64 further arrangements of the spectators, and refined the lowest. DFT tried 3 of its lowest paths, and a lower one may exist. Moves between sites, of the spectators too, are taken to be faster than the step.", "known_errors": ["Against 15 barriers of small molecules on Ru, Rh, Ir and NiAl, derived from measurements (three are those of functionals that match molecular beams, one of them RPBE), the mean absolute error was 0.41 eV (46% of the mean size) in rev-vdW-DF2, 0.50 (55%) in r²SCAN+rVV10, 0.35 (39%) in optB88-vdW and 0.16 (18%) in RPBE. On average rev-vdW-DF2 put the 7 from the gas 0.56 eV (77%) too low, the 5 splittings on the surface 0.29 eV (31%) too low and the 3 recombinations 0.28 eV (22%) too high. In rev-vdW-DF2, 29 differences between them of over 0.2 eV (0.87 on average) were 58% off, and 86% had the right sign. So rev-vdW-DF2 missed our pass mark (0.2 eV and 25%, with differences under 50% off and 85% right in sign). RPBE met it. Trends between faces are barely tested. No measured case had a halogen, a precursor or a large ligand, or was on Mo or a silicide.", "That check is of clean faces. Among spectators only two values were checked, water's binding among O on Ru and CO's barrier to burning among O on Rh (with 0.44 of a layer, against the measured 0.5), and the mean absolute error was 0.18 eV (20% of the mean size) in rev-vdW-DF2, 0.33 (37%) in r²SCAN+rVV10, 0.18 (21%) in optB88-vdW and 0.27 (30%) in RPBE. These are too few for a pass.", "A lower arrangement may exist. A fragment that is no step's reactant has seldom had such a start.", "Of 161 random states and tops on covered faces, a search twice as long from another seed found one lower by over 0.1 eV for 29 (18%), by 1.12 eV at most, and only a higher one for 25. It found one for 1 of the 2 that had none.", "In 14 random cases with no spin in the narrower cells, VASP's r²SCAN+rVV10 gave the saddles' heights over their two ends within 0.008 eV of this program's on average (1.0% of their mean size), and 0.04 eV at worst."], "outcome": "The top is a saddle that was converged on DFT's forces, with a negative curvature along its mode. DFT relaxations from its two sides gave the structures before and after it. Those could stop at 0.05 eV/Å, so either may be a shelf and no true minimum.", "top_above_the_reactants_eV": {"covered": {"rev-vdW-DF2": 0.29, "r²SCAN+rVV10": 0.16, "optB88-vdW": 0.3, "RPBE": 0.37, "range": "0.21 eV, 75% of their mean size (0.14 eV without RPBE)"}, "clean": {"rev-vdW-DF2": 0.07, "r²SCAN+rVV10": 0.05, "optB88-vdW": 0.09, "RPBE": 0.07}}, "top_above_the_free_molecule_eV": {"covered": {"rev-vdW-DF2": -0.01, "r²SCAN+rVV10": -0.17, "optB88-vdW": 0.07, "RPBE": 0.24, "range": "0.41 eV, 335% of their mean size (0.24 eV without RPBE)", "signs": "differ"}, "clean": {"rev-vdW-DF2": -0.33, "r²SCAN+rVV10": -0.45, "optB88-vdW": -0.27, "RPBE": -0.14}}, "top_above_the_products_eV": {"covered": {"rev-vdW-DF2": 1.13, "r²SCAN+rVV10": 1.05, "optB88-vdW": 1.12, "RPBE": 1.26, "range": "0.21 eV, 18% of their mean size (0.08 eV without RPBE)"}, "clean": {"rev-vdW-DF2": 1.08, "r²SCAN+rVV10": 1.18, "optB88-vdW": 1.08, "RPBE": 1.02}}, "reaction_energy_eV": {"covered": {"rev-vdW-DF2": -0.84, "r²SCAN+rVV10": -0.89, "optB88-vdW": -0.82, "RPBE": -0.89, "range": "0.07 eV, 8% of their mean size (0.07 eV without RPBE)", "signs": "agree"}, "clean": {"rev-vdW-DF2": -1.01, "r²SCAN+rVV10": -1.13, "optB88-vdW": -0.99, "RPBE": -0.95}}, "rise_of_the_top_from_the_clean_face_eV": {"rev-vdW-DF2": 0.32, "r²SCAN+rVV10": 0.28, "optB88-vdW": 0.33, "RPBE": 0.37, "range": "0.09 eV, 28% of their mean size (0.05 eV without RPBE)", "signs": "agree"}, "rates": {"about": "By transition-state theory, at kT/h over the highest in free energy of the top and the two sides, with no tunnelling, diffusion or count of equivalent paths. Where two fragments meet, a constant is per site, and is to be multiplied by both coverages. The adsorbate's atoms vibrate harmonically on a rigid slab, with imaginary modes and those under 50 cm⁻¹ raised to that, which understates the entropy of what is loosely bound. They leave out the layer's own vibrations and the entropy of its arrangements.", "°C": [200, 300, 400], "forward": {"rev-vdW-DF2_zero_point_change_to_the_top_eV": -0.08, "rev-vdW-DF2_prefactor_over_the_top_at_300_°C_per_s": "6.4e+12", "log10_rate_constant_per_s": {"rev-vdW-DF2": [10.6, 11.0, 11.3], "r²SCAN+rVV10": [11.9, 12.1, 12.2], "optB88-vdW": [10.4, 10.9, 11.2], "RPBE": [9.7, 10.3, 10.7], "range": [2.2, 1.8, 1.5], "range_without_RPBE": [1.5, 1.2, 1.0]}}, "backward": {"rev-vdW-DF2_zero_point_change_to_the_top_eV": -0.06, "rev-vdW-DF2_prefactor_over_the_top_at_300_°C_per_s": "1.6e+13", "log10_rate_constant_per_s": {"rev-vdW-DF2": [1.8, 3.8, 5.3], "r²SCAN+rVV10": [2.6, 4.5, 5.9], "optB88-vdW": [1.8, 3.9, 5.3], "RPBE": [0.4, 2.7, 4.3], "range": [2.2, 1.8, 1.6], "range_without_RPBE": [0.8, 0.7, 0.6]}}, "from_the_gas": {"about": "Of an ideal gas that is trapped at every collision, and then either leaves or takes this step, on 15 sites a nm². It assumes a free way to where the path begins, which may be a ready hole in the layer, so the real chance may be orders of magnitude lower.", "collisions_per_site_and_s_at_10_Pa": [57000.0, 52000.0, 48000.0], "log10_chance_per_collision_if_the_way_in_is_free": {"rev-vdW-DF2": [-1.8, -1.8, -1.8], "r²SCAN+rVV10": [-0.4, -0.6, -0.7], "optB88-vdW": [-2.7, -2.5, -2.4], "RPBE": [-4.5, -4.0, -3.7], "range": [4.1, 3.4, 3.0], "range_without_RPBE": [2.3, 1.9, 1.7]}}}, "in_rev-vdW-DF2": {"apart": {"H2*": "H to 1 Mo (×2)", "H*": "H to 3 Mo"}, "along_the_path": {"before": {"eV_against_the_top_on_the_structures_mesh": -0.17, "parting_H1–H2_Å": 0.84, "bonded": "H to 1 Mo (×2)"}, "top": {"eV_against_the_top_on_the_structures_mesh": 0.0, "parting_H1–H2_Å": 1.02, "bonded": "H to 1 Mo (×2)"}, "after": {"eV_against_the_top_on_the_structures_mesh": -0.87, "parting_H1–H2_Å": 2.69, "bonded": "H to 3 Mo (×2)"}}, "at_the_top": {"bonds_to_the_slab_Å": {"H1–Mo(s)": [1.84], "H2–Mo(s)": [1.82]}, "bader_charge_e": -0.23, "bader_charges_e": {"H1": -0.11, "H2": -0.13}, "work_function_eV": {"the_layer_alone": 5.59, "with_it": 5.57}, "wavenumbers_cm-1": "600i 375 597 750 1637 1698", "to_the_nearest_spectators_Å": ["H2–F(l) 2.56", "H1–F(l) 2.63", "H1–F(l) 2.91"], "structure_Å": "H1 0.00 0.00 1.56; H2 0.99 -0.23 1.65; Mo(s) 0.79 0.48 -0.02; F(l) 0.15 -2.63 1.42; F(l) 1.07 2.39 1.31; F(l) -1.66 2.39 1.40"}}, "doubts": ["The barrier to getting through the layer from the gas has no estimate here, and may be what limits this step.", "Some of these results are doubtful; see the notes after them."], "notes_on_the_results": {"doubts": ["In rev-vdW-DF2 1 of 5 starts of H2* didn't stay as they were. The lowest of those became 2 H*, 0.74 eV below the given state, which may be short-lived.", "On PET-MAD 17 of 40 starts of H2* on the clean face broke up, so it may split as it lands. Its state is only the lowest that stayed whole."]}, "run_times": ["a search for a fragment's layers with the learned potential PET-MAD (90 atoms): 5,253 s on 16 vCPUs (AMD EPYC).", "anneals by molecular dynamics, and relaxations with a learned potential, and not DFT (76 atoms): 202 s on one shared H100.", "relaxations with a learned potential, and not DFT (76 atoms): 2 s on one shared H100.", "rev-vdW-DF2 relaxation of a slab in our DFT code, 5 runs (76 atoms): 44 to 75 s each on 16 vCPUs (AMD EPYC).", "rev-vdW-DF2 single point on a slab in our DFT code, with a search for lower electronic states, 3 runs (76 to 78 atoms): 23 to 266 s each on 16 vCPUs (AMD EPYC).", "a search for a fragment's poses with the learned potential PET-MAD (66 atoms): 113 s on 16 vCPUs (AMD EPYC).", "a search for a step's saddles with the learned potential PET-MAD, 2 runs (66 to 78 atoms): 154 to 1,841 s each on 16 vCPUs (AMD EPYC, Intel Xeon).", "a search for a fragment's poses among spectators with the learned potential PET-MAD (78 atoms): 300 s on 16 vCPUs (AMD EPYC).", "rev-vdW-DF2 search for a saddle and its ends in our DFT code, with the learned potential PET-MAD choosing the steps (78 atoms): 872 s on 16 vCPUs (Intel Xeon).", "r²SCAN+rVV10 single point on a slab in our DFT code, with a search for lower electronic states, 2 runs (76 to 78 atoms): 145 to 183 s each on 16 vCPUs (AMD EPYC, Intel Xeon).", "optB88-vdW single point on a slab in our DFT code, with a search for lower electronic states, 2 runs (76 to 78 atoms): 45 to 53 s each on 16 vCPUs (AMD EPYC).", "RPBE single point on a slab in our DFT code, with a search for lower electronic states, 2 runs (76 to 78 atoms): 31 to 38 s each on 16 vCPUs (AMD EPYC).", "rev-vdW-DF2 force constants of an adsorbate by finite differences in our DFT code (78 atoms): 418 s on 16 vCPUs (Intel Xeon)."]}